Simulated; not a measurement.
{"formula": "CaPdSn4", "space_group": "P2_1/m", "property": "Bader charges", "method": {"name": "r²SCAN, with Bader's analysis of the density", "program": "our DFT code", "known_error": "In our tests on over 100 crystals, our DFT code's and VASP's mean charges of an element differed by 0.01 e in the median, and by about 0.3 e at most, in perchlorates, where our DFT code's match a calculation with all the electrons."}, "notes": ["Sites are numbered by element in the order of the structure's list, and are given only where an element's atoms differ by 0.05 e or more.", "A Bader charge is not an oxidation state: in a salt it's usually smaller, and in an alloy it also counts how the atoms share the space.", "Our own script averages the atoms' charges, and gives any maximum of the density on a bond between two like atoms of a non-metal or metalloid to those atoms.", "Electrons between the atoms, as in an electride, count as an atom's unless the density has a maximum there.", "The values leave out spin–orbit coupling.", "The remaining notes are on the crystal's structure and ground state.", "r²SCAN puts grey tin, the reference for Sn, about 0.1 eV per atom too far below white tin, the metal (against the real difference in Mehl et al., arXiv:2010.07168). So a metal's formation energy can be about 0.1 eV too high for each Sn atom, as our fit to measured intermetallics also finds, with a wide scatter. That changes its energy above the hull only where elemental Sn is a competing phase."], "structure": {"cell": {"a": 4.507, "b": 7.423, "c": 9.231, "beta": 103.63}, "sites": [["Ca", "2e", 0.3686, 0.25, 0.7476], ["Pd", "2e", 0.7109, 0.25, 0.4164], ["Sn", "2a", 0, 0, 0], ["Sn", "2e", 0.5582, 0.25, 0.117], ["Sn", "4f", 0.1895, 0.035, 0.3736]], "relaxed_in": "r²SCAN", "starting_structure": "a calculated one from the Alexandria database"}, "values": {"mean_charges_e": {"Ca": 1.39, "Pd": -0.85, "Sn": -0.13}, "charges_of_unlike_sites_e": {"Sn1": -0.31, "Sn2": -0.06, "Sn3": -0.08}, "mean_basin_volumes_Å3": {"Ca": 15.7, "Pd": 21.7, "Sn": 28.2}}, "ground_state": {"method": "r²SCAN", "program": "our DFT code", "energy_above_hull_meV_per_atom": 86, "magnetic_order": "none"}, "run_times": {"this_property": ["Our DFT code, r²SCAN single point with Bader charges (12 atoms, 330 k-points): 19 s on 16 vCPUs (AMD EPYC)."]}}